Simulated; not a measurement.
{"formula": "Sr3Ir2O9", "space_group": "R-3c", "property": "magnetocrystalline anisotropy and orbital moments", "method": {"name": "r²SCAN with spin–orbit coupling, in the projected form, by second variation, without the spins' canting", "program": "dft", "known_error": "Our tests hardly cover such a crystal, and so don't give its error. r²SCAN has no unique form for spins that can tilt. On 60 random magnets with small cells, in the DFT code but with older PAW data and coarser k-meshes, the spin–orbit part in its multicollinear form, which we trust less, differed from the projected form's by a median of 21%, and had the other sign for 6."}, "notes": ["With so heavy an element, second variation can be a third off a self-consistent result.", "With 4d and 5d ions we have set three insulators against measurements, whose sizes are uncertain by a factor of two or three. For SrRu₂O₆ and NaOsO₃ r²SCAN gave the measured easy axis, but a smaller size, by up to about five times, or fifteen with canting left out. For (NH₄)₂ReF₆, with rubidium standing in for its ammonium, it gave about twice the size that a powder's susceptibility suggests, and the other sign.", "The anisotropy is for 0 K, and includes the dipolar energy. We haven't tested the orbital moments against measurements.", "An element's sites are numbered as they come in the structure.", "The remaining notes are on the crystal's structure and ground state.", "With spin–orbit coupling a gap in r²SCAN is usually too narrow, so it needn't be nearer the real one than the gap without.", "The magnetic orders were compared without spin–orbit coupling, which is strong on Ir, and can change which is lowest.", "r²SCAN can choose the wrong magnetic order, or give one to a crystal that really has none."], "caution": "The crystal's structure or ground state is in some doubt; see the notes after the results.", "structure": {"cell": {"a": 9.658, "c": 13.531}, "sites": [["Sr", "18e", 0.3347, 0, 0.25], ["Ir", "12c", 0, 0, 0.1472], ["O", "18e", 0.8452, 0, 0.25], ["O", "36f", 0.0022, 0.1707, 0.416]], "relaxed_in": "r²SCAN", "starting_structure": "a calculated one from the Alexandria database"}, "values": {"anisotropy_constant_MJ_per_m3": 17.3, "anisotropy_energy_meV_per_magnetic_atom": 9.9, "easy_axis": "c", "direction_is_clear_of_the_known_error": null, "orbital_moments_μB": {"spins along c": {"Ir": -0.04, "O2": 0.024}, "spins along a": {"Ir": -0.011, "O2": 0.014}}}, "ground_state": {"method": "r²SCAN", "program": "dft", "energy_above_hull_meV_per_atom": 26, "magnetic_order": "antiferromagnetic"}, "notes_on_the_results": {"notes": ["In the calculated order, spins are opposed in all of the Ir–Ir pairs at 2.78 Å and in all at 3.98 Å. The real crystal's pattern can be another.", "These values may be far off, even in sign, since it is an insulator whose Ir has a d orbital of the minority spin that is 56% full.", "Spin–orbit coupling is added to the collinear state by second variation. In r²SCAN the spin moments within atomic spheres are Ir ±0.94, O2 ±0.32 μB. The magnetic atoms are taken to be those of Ir. Without spin–orbit coupling, and on a rough k-mesh, the gap is about 1.1 eV.", "The easy axis comes out as c. Spins at right angles to it, along a, cost 9.85 meV per magnetic atom more, so K = 17.33 MJ/m³.", "In meV per magnetic atom, the energy along a less that along c is made of +9.87 from spin–orbit coupling in second variation and −0.02 from the dipolar fields between the atoms (without a sample's shape). Half the change in each element's spin–orbit energy is Sr +0.05, Ir +8.73, O +0.15. That splits what two elements cause together equally between them, and would add up to the first part if second order were exact.", "Orbital moments are means over a site's atoms, projected on orthogonalised (Löwdin) atomic orbitals, in second variation, and positive where parallel to the atom's spin.", "The dipolar part is summed over the spin density of the run without spin–orbit coupling. It leaves out each atom's field on itself, taking an atom to be all the points that lie nearest to it.", "In its projected form, r²SCAN sees the spin density only along the direction that is being tested, so a tilt of the spins away from that direction has no exchange field. Symmetry lets the spins cant when they lie along some of these directions. The projected form leaves out the energy of that canting, which can exceed the whole anisotropy, and reverse its sign. Second variation in the multicollinear form, which includes canting but can also give an ion a false anisotropy, above all one of spin ½, would make the whole energy along a less that along c +10.04 meV per magnetic atom, in place of +9.85.", "The finest k-mesh has 256 points, with a smearing of 0.05 eV. The directions are compared by their free energies at that smearing. The PAW data and the cutoff, of 627 eV, are the defaults of the DFT code.", "The remaining notes are on the crystal's structure and ground state.", "The crystal lies 26 meV per atom above another structure of this formula, one from our own calculations in space group Cm.", "Without a U, the gap in r²SCAN of a compound with moments on an open d shell can be several times too narrow."]}, "run_times": {"this_property": ["r²SCAN single point (28 atoms, 32 k-points, spin-polarised): 39 s on 4 vCPUs (Intel Xeon).", "NumPy and SciPy, dipolar sum over the spin density: 40 s on 4 vCPUs (Intel Xeon).", "r²SCAN single point with force-theorem magnetic anisotropy, continued from the converged state, 3 runs (28 atoms, 32 k-points, spin-polarised): from 88 s to 5.5 min (256-point k-mesh for the non-self-consistent bands) on 4 vCPUs (Intel Xeon), summing to 11 min.", "Together these used 51 vCPU-minutes."]}}